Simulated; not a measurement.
{"formula": "Mg4Ag4Ga3", "space_group": "C2/m", "property": "orbital make-up of the electronic states", "method": {"name": "r²SCAN, with Löwdin's projections of the states", "program": "our DFT code", "known_error": "In our tests on 61 crystals, our DFT code and VASP agreed within 0.05 eV on a centre and 1 point on a share nine times in ten, but another choice of orbitals often changes a share by 10 to 60% of itself, and typically moves a centre by 0.1 eV, or by 0.3 for an early metal's d and 0.7 for a metal's p."}, "notes": ["Our DFT code projects the states on free atoms' orbitals, made orthogonal by Löwdin's method, and our own script averages over energy, so counts and shares are approximate.", "A shell's centre is the mean energy of the middle 80% of its filled states, over all its element's atoms, and its marks are the means around their 10% and 90% points. Its count includes its share of the bonds, so a formally empty shell has one too.", "Energies are from the Fermi level, and states are counted down to −12 eV, or −17 for Ga 4s and Ga 4p. A shell may have gaps between its marks, so its centre is a mean and needn't be a level. Weight in a distant band can pull a mark far out, and the centre too.", "Densities of states are of both spins, and are converged to about 5%, except beside narrow peaks and in dips. Those at the Fermi level are averaged over about 0.1 eV, so beside a steep edge they take in its tail.", "The rest of the states lies in shells that aren't named, such as most elements' outer s, or in no orbital, as between the atoms. Most metals' empty p shells aren't projected on, so their neighbours' counts and shares take in part of that weight."], "caution": "The crystal's structure or ground state is in some doubt; see the notes after the results.", "values": {"filled_shells": {"Ag 4d": {"electrons_per_atom": 9.8, "centre_eV": -5.45, "lower_mark_eV": -6.3, "upper_mark_eV": -4.2}, "Ga 4s": {"electrons_per_atom": 1.5, "centre_eV": -6.31, "lower_mark_eV": -8.9, "upper_mark_eV": -1.8}, "Ga 4p": {"electrons_per_atom": 3.0, "centre_eV": -3.01, "lower_mark_eV": -6.7, "upper_mark_eV": -0.6}}, "states_at_the_fermi_level_per_eV_per_atom": 0.25, "mean_states_per_eV_per_atom_in_ranges_from_the_fermi_level": {"−1.5 to 0 eV": 0.3, "−0.3 to 0 eV": 0.27, "0 to 0.3 eV": 0.23, "0 to 1.5 eV": 0.27}, "shares_at_the_fermi_level_percent": {"Ga 4p": 48, "Ga 4s": 7, "Ag 4d": 5, "the rest": 39}, "states_at_the_fermi_level_per_eV_per_atom_of_its_element": {"Ag 4d": 0.037, "Ga 4s": 0.065, "Ga 4p": 0.45}}, "structure": {"cell": {"a": 28.096, "b": 4.536, "c": 3.093, "beta": 91.76}, "sites": [["Mg", "4i", 0.1772, 0, 0.7061], ["Mg", "4i", 0.4456, 0, 0.3444], ["Ag", "4i", 0.0918, 0, 0.1757], ["Ag", "4i", 0.2667, 0, 0.2502], ["Ga", "2a", 0, 0, 0], ["Ga", "4i", 0.3536, 0, 0.7998]], "relaxed_in": "r²SCAN", "starting_structure": "a calculated one from the Alexandria database"}, "ground_state": {"method": "r²SCAN", "program": "our DFT code", "energy_above_hull_meV_per_atom": 33, "magnetic_order": "none"}, "notes_on_the_results": {"notes": ["Within 1.5 eV of the Fermi level the density of states, per eV and atom and averaged over about 0.1 eV, is highest (0.38) at the upper end of that range. Within 1.5 eV of the Fermi level it is lowest (0.21) at +0.30 eV.", "The remaining notes are on the crystal's structure and ground state.", "The crystal's relaxation moved far from the starting structure.", "The crystal's relaxation began in space group P-1 with 11 atoms in the primitive cell, and ended within 0.03 Å of the higher symmetry of space group C2/m."]}, "run_times": {"this_property": ["Our DFT code, r²SCAN single point with density of states (11 atoms, 264 k-points, 1,575-point k-mesh for the density of states): 56 s on 16 vCPUs (AMD EPYC)."]}}